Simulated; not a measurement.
{"film": "amorphous In–Ti oxide (In:Ti = 5:1)", "defect": "one added H", "series": "Added H atoms in amorphous In–Ti oxide (In:Ti = 5:1), from site to site", "method": "Plane-wave PAW DFT in our DFT code, at the one k-point (¼, ¼, ¼) and at the film's own fixed lattice. r²SCAN found the structures, with the middle of a smooth cutoff at 330 eV in the searches and then at 540 eV. HSE06, DD-PBE0 and HISS are single points at those structures, at 510 eV. DD-PBE0 has 1/ε∞ = 0.24 of exact exchange, by the film's calculated ε∞, and HISS is a double range-separated hybrid. An even number of electrons was relaxed without spin, and then tested for a lower magnetic state in r²SCAN, but in the hybrids' single points only at saddles with a narrow gap, and where Ti has about a fifth or more of r²SCAN's highest filled level. \"HSE06, relaxed\" is no single point, but has each structure converged again in HSE06. At each charge DFT relaxed starting structures about the site, and for a full shell that stayed there a learned potential proposed more. The lowest form at the site was taken, which needn't be the lowest in the cell. Where hops were searched, it then settled, step by step, into any lower minimum that it reaches with its electrons kept, either over less than 0.2 eV or, if that minimum is no hop away, by a way no higher than its lowest hop. Values are for the settled form unless they say otherwise. No search was made for single electrons on one or two Ti ions, which r²SCAN may not hold. H was searched throughout one sphere, of radius 3.5 Å about an O, so its forms lie at different places. At +1 it's a hydroxyl. At −1 it was searched as H⁻ on metal, and separately as a hydroxyl beside two electrons that metals trap within 4.2 Å of the H, and a level takes the lower of those in each method unless it says otherwise. That second search mostly began by drawing two metals together as the O between them made way, or by making room for a lone pair on any Sn, Sb or Ge. It had no learned potential, hops or settling, so how fast its form arises is unknown, and charge 0 wasn't started from it. A hop moves an O or H by over 1.5 Å to another site, or changes what an H is bonded to. It keeps any trapped electrons at every minimum and saddle on its way, and in r²SCAN has a barrier back of at least 0.15 eV. Its barrier is r²SCAN's highest saddle over the start, with no zero-point energy or correction for images. Where it has several, those within 0.1 eV of that one were tested too, and some lower ones, as where its prefactor is large. Its rate adds the waiting time over any of them that lengthens the wait by a quarter or more in some method. An untested one may still be the slowest. A rate is along that one way, and counts no time in any minimum but the start. A hop's end may fall further. A single hop may be undone, so these aren't the activation energies of diffusion. Climbing-image nudged elastic bands (NEBs) ran towards the likeliest neighbouring minima. A saddle was sought at each hump, and any that converged was relaxed down both sides, until saddles, or NEBs with no hump, joined the two ends, or a few rounds had run. The lowest hops found are given, with each sort of end in turn. Rates are from harmonic transition-state theory with quantum modes and no thermal expansion, times Skodje and Truhlar's tunnelling factor for a parabolic barrier. A prefactor is one saddle's rate divided by exp(−barrier/kT), so it includes the zero-point energy, which the barrier leaves out. Every method's rate has r²SCAN's prefactor, in which any other mode within 15 cm⁻¹ of zero counts as 15. The modes are the whole cell's, at the lower cutoff. Structures and charges are r²SCAN's. A metal counts as bonded to O and to H within 2.65 and 2.45 Å for In and 2.55 and 2.3 Å for Ti. A bond to O is broken or made if it passes that by 0.15 Å on both sides. Coordinates are in Å from the O, the vacant site, the H or the middle of two H.", "film's_making": "The film is modelled by 6 cubic and periodic cells of 155 atoms, with no surface and no hydrogen of their own. They're fully oxidised (In at +3, Ti at +4), so no cation dopes them, and they have no carriers. A learned potential cooled each from a melt, at 30 K/ps from 1,900 to 700 K, at no pressure. Its cations began mixed at random, and cells so small can't show whether they would separate. 1 more of this film's cells was dropped for beginning to crystallise. r²SCAN relaxed the cells to zero pressure, though a cube keeps a shear stress, mostly of 1 to 2 GPa, and aged them: it put a vacancy (neutral, and +2) or a proton at each O, or a hydride beside each metal atom, relaxed, undid that and relaxed again, and kept forms that were over 0.04 eV lower with no O–O or metal–metal bond. A wider search can still find lower ones. A sputtered or ALD film isn't made so, and its structure may differ.", "known_errors": "A random sample of defects was repeated, across some tens of amorphous oxides of In or Sn with various other cations. At the same structures, 55 r²SCAN barriers differed in VASP by 0.04 eV (root mean square; 5% of their mean). Against the RPA at the same structures, 227 barriers differed by 14% of their mean in r²SCAN, 8% in HSE06, 7% in DD-PBE0 and 18% in HISS (root mean squares). On average r²SCAN's were 7% lower, and HISS's 7% higher. The following tests are of the same methods in amorphous In–Ga–Zn oxides, and not in this film. At 34 sites r²SCAN's search was repeated with twice the effort and another seed. Of their 50 lowest barriers, 37 stayed within 0.05 eV. The rest moved by a median of 24%, and three several-fold, mostly as the defect began in another form. At the full cutoff and with opposite finite differences, 12 hops' r²SCAN prefactors moved by 0.08 of a decade (root mean square; 20%), but the harmonic approximation itself wasn't tested. Converged again in cells eight times as large, in r²SCAN at the lower cutoff, 61 barriers moved by 0.10 eV (root mean square; 12% of their mean), and most where the defect rearranges the film widely. Nine more had saddles whose filled level lay over r²SCAN's conduction edge or within 0.3 eV of it, and at least four of those ionised. Even with their electrons kept at the defect, the nine fell by 25% on average (17% in HSE06 at those structures), and two by over 75%. ", "lab_check": "Nothing that this method gives for defects in this film has been checked against measurements. Against six measured amorphous oxides with Sn or Mg, HSE06's gaps were on average 31% too narrow, and HISS's and DD-PBE0's 12 and 15% off (root mean squares). What follows is of the same method in oxides of In, Ga and Zn alone. We found no measurement of single hops in a film, or of H⁻'s, so only H⁺'s long-range diffusion was tested. For H⁺ in crystalline In₂O₃, HSE06's diffusivity at 450 °C was 6 times the measured one, within our bar of 30 times, but its activation energy was 44% (0.21 eV) too high, which misses our bar of 25%. In amorphous InGaZnO₄, HSE06's diffusivity (a geometric mean of eight cells) was off from four measured ones by a factor of 12 (from the logarithms' root mean square), within the bar of 30, being about 12 times too low at 100 °C and 19 times too high at 400. Its activation energy was 54% (0.44 eV) over the slope through those four, which misses the bar of 25%, and the other methods' were 46 to 68% over. The search was widened after the first comparison, in which HSE06 had a factor of 14 and 61%. The four are from one study, by way of a later paper's figure, of films rich in H whose ratio we took to be 1:1:1, and don't lie on one line: deuterium's slope up to 200 °C is 0.89 eV, and H's from 300 °C is 1.29. In crystalline ZnO, where we set no bar as measured slopes disagree, HSE06's diffusivity at 300 °C was about 85 times two measured ones, which traps may lower. Models of films' anneals and transistors' drift that were built on like calculations have missed their tests against measurements.", "cell": {"atoms": "In50 Ti10 O95", "side_Å": 12.55, "film's_density_g/cm³": 6.37}, "site": "cell 3, site 128, an O that was chosen at random, apart from its cell's others", "charges": [{"charge": "+1", "start": {"hydrogen_is": "a hydroxyl", "hydrogen": [{"nearest_O_Å": 0.978, "next_O_Å": 1.99, "between_those_O_Å": 2.96, "nearest_O's_metals": "Ti at 1.98 Å (5 O), In at 2.07 Å (5 O)", "Bader_charge_e": 0.63}]}, "search": "16 relaxations at neighbouring places, 41 NEBs and 32 saddles", "hops": [{"hop": "the proton moves to another O", "saddles_on_the_way": 1, "H_moves_Å": [1.08], "film's_change": {"furthest_move": "In by 0.78 Å", "move_over_0.5_Å": "1 In and 2 O", "bonds_broken": "2 In–O", "bonds_made": "2 In–O and 1 Ti–O"}, "saddle": {"its_unstable_mode_moves_most": "H", "hydrogen": [{"nearest_O_Å": 1.175, "next_O_Å": 1.31, "between_those_O_Å": 2.49, "nearest_O's_metals": "In at 2.16 Å (5 O), In at 2.18 Å (6 O), In at 2.20 Å (6 O)", "Bader_charge_e": 0.64}], "atoms_within_3.5_Å_of_the_moving_H_xyz": "H 0.00 0.00 0.00; O -0.67 0.16 -0.95; O 0.75 -0.28 1.04; O -1.93 -0.93 1.32; O 0.54 2.20 1.19; In -0.12 -1.83 2.06; In -2.44 -1.09 -0.73; O 0.75 -2.68 -0.35; In 0.47 0.48 -2.77; Ti 1.26 0.84 2.45; In -1.50 2.18 -1.23; O 1.02 2.29 -1.49; O -2.35 2.19 0.67", "imaginary_wavenumber_cm⁻¹": 880}, "end": {"hydrogen_is": "a hydroxyl", "hydrogen": [{"nearest_O_Å": 0.978, "next_O_Å": 2.35, "between_those_O_Å": 3.26, "nearest_O's_metals": "In at 2.19 Å (6 O), In at 2.22 Å (5 O), In at 2.23 Å (5 O)", "Bader_charge_e": 0.62}]}, "end_over_the_start_eV": {"r²SCAN": 0.22, "HSE06": 0.29, "DD-PBE0": 0.29, "HISS": 0.31, "HSE06, relaxed": 0.3}, "barrier_eV": {"r²SCAN": 0.39, "HSE06": 0.48, "DD-PBE0": 0.48, "HISS": 0.6, "HSE06, relaxed": 0.47}, "barrier's_range_across_methods": {"eV": 0.21, "percent_of_their_mean": 43}, "zero-point_change_eV": -0.14, "rates": {"100 °C": {"prefactor_THz": 38.0, "log10_of_the_rate_per_second": {"r²SCAN": 8.3, "HSE06": 7.1, "DD-PBE0": 7.1, "HISS": 5.4, "HSE06, relaxed": 7.2}, "range_in_decades": 2.8, "H's_rate_over_D's": 3.5}, "250 °C": {"prefactor_THz": 11.0, "log10_of_the_rate_per_second": {"r²SCAN": 9.2, "HSE06": 8.4, "DD-PBE0": 8.4, "HISS": 7.2, "HSE06, relaxed": 8.5}, "range_in_decades": 2.0, "H's_rate_over_D's": 2.6}, "400 °C": {"prefactor_THz": 5.6, "log10_of_the_rate_per_second": {"r²SCAN": 9.8, "HSE06": 9.1, "DD-PBE0": 9.1, "HISS": 8.2, "HSE06, relaxed": 9.2}, "range_in_decades": 1.6, "H's_rate_over_D's": 2.1}}}, {"hop": "the proton moves to another O", "saddles_on_the_way": 2, "at_the_highest": "a rearrangement on the way", "H_moves_Å": [3.71], "film's_change": {"furthest_move": "In by 0.84 Å", "move_over_0.5_Å": "1 In and 2 O", "bonds_broken": "3 In–O", "bonds_made": "3 In–O"}, "saddle": {"its_unstable_mode_moves_most": "In", "hydrogen": [{"nearest_O_Å": 0.986, "next_O_Å": 1.75, "between_those_O_Å": 2.71, "nearest_O's_metals": "Ti at 2.02 Å (5 O), In at 2.08 Å (5 O)", "Bader_charge_e": 0.57}], "atoms_within_3.5_Å_of_the_moving_H_xyz": "H 0.00 0.00 0.00; O -0.63 0.60 -0.47; O 1.01 -0.77 1.20; In -2.25 -0.35 0.42; In 2.33 0.62 0.06; Ti -0.56 2.25 0.69; O -1.39 0.97 1.95; O 1.73 0.65 -1.91; O -1.34 -2.18 0.93; Ti 0.64 -2.52 0.86; O 1.21 2.36 0.67; O 1.16 -2.40 -1.00; In 0.84 -1.13 -2.63; O -1.18 -1.20 -2.49", "imaginary_wavenumber_cm⁻¹": 34}, "end": {"hydrogen_is": "a hydroxyl", "hydrogen": [{"nearest_O_Å": 0.977, "next_O_Å": 1.83, "between_those_O_Å": 2.77, "nearest_O's_metals": "Ti at 2.12 Å (6 O), In at 2.27 Å (6 O), In at 2.50 Å (6 O)", "Bader_charge_e": 0.61}]}, "end_over_the_start_eV": {"r²SCAN": 0.4, "HSE06": 0.43, "DD-PBE0": 0.44, "HISS": 0.42, "HSE06, relaxed": 0.47}, "barrier_eV": {"r²SCAN": 0.75, "HSE06": 0.72, "DD-PBE0": 0.72, "HISS": 0.72}, "barrier's_range_across_methods": {"eV": 0.03, "percent_of_their_mean": 4}, "zero-point_change_eV": 0.01, "rates": {"100 °C": {"prefactor_THz": 0.42, "log10_of_the_rate_per_second": {"r²SCAN": 1.5, "HSE06": 1.9, "DD-PBE0": 1.9, "HISS": 2.0}, "range_in_decades": 0.4, "H's_rate_over_D's": 1.0}, "250 °C": {"prefactor_THz": 0.43, "log10_of_the_rate_per_second": {"r²SCAN": 4.4, "HSE06": 4.7, "DD-PBE0": 4.7, "HISS": 4.7}, "range_in_decades": 0.3, "H's_rate_over_D's": 1.0}, "400 °C": {"prefactor_THz": 0.43, "log10_of_the_rate_per_second": {"r²SCAN": 6.0, "HSE06": 6.3, "DD-PBE0": 6.2, "HISS": 6.3}, "range_in_decades": 0.2, "H's_rate_over_D's": 1.0}}, "notes": ["At the saddle, a run in relaxed HSE06 failed."]}, {"hop": "the proton moves to another O", "saddles_on_the_way": 2, "at_the_highest": "H turns on its O", "H_moves_Å": [3.41], "film's_change": {"furthest_move": "O by 0.90 Å", "move_over_0.5_Å": "5 O and 2 In", "bonds_broken": "4 In–O", "bonds_made": "4 In–O and 2 Ti–O"}, "saddle": {"its_unstable_mode_moves_most": "H", "hydrogen": [{"nearest_O_Å": 0.963, "next_O_Å": 1.92, "between_those_O_Å": 2.65, "nearest_O's_metals": "In at 2.06 Å (6 O), In at 2.11 Å (6 O)", "Bader_charge_e": 0.6}], "atoms_within_3.5_Å_of_the_moving_H_xyz": "H 0.00 0.00 0.00; O 0.52 0.49 0.65; O 0.58 -1.07 -1.49; In -0.32 -2.45 -0.29; In 1.61 1.95 -0.31; O -1.74 0.23 2.11; In 1.02 0.04 2.65; O -2.26 -1.92 0.19; O -0.88 0.92 -2.95; O 3.15 0.42 -0.81; In 2.66 -1.44 -1.54; O 0.39 3.35 0.75; O 0.11 -3.04 1.63; In -0.49 -1.07 -3.29", "imaginary_wavenumber_cm⁻¹": 491}, "end": {"hydrogen_is": "a hydroxyl", "hydrogen": [{"nearest_O_Å": 0.992, "next_O_Å": 1.58, "between_those_O_Å": 2.57, "nearest_O's_metals": "In at 2.07 Å (6 O), In at 2.17 Å (7 O)", "Bader_charge_e": 0.61}]}, "end_over_the_start_eV": {"r²SCAN": 0.75, "HSE06": 0.76, "DD-PBE0": 0.76, "HISS": 0.85, "HSE06, relaxed": 0.77}, "barrier_eV": {"r²SCAN": 0.94, "HSE06": 0.84, "DD-PBE0": 0.85, "HISS": 0.79, "HSE06, relaxed": 0.84}, "barrier's_range_across_methods": {"eV": 0.15, "percent_of_their_mean": 17}, "zero-point_change_eV": 0.02, "rates": {"100 °C": {"prefactor_THz": 0.8, "log10_of_the_rate_per_second": {"r²SCAN": -0.8, "HSE06": 0.6, "DD-PBE0": 0.4, "HISS": 1.2, "HSE06, relaxed": 0.5}, "range_in_decades": 2.0, "H's_rate_over_D's": 1.5}, "250 °C": {"prefactor_THz": 0.87, "log10_of_the_rate_per_second": {"r²SCAN": 2.9, "HSE06": 3.9, "DD-PBE0": 3.7, "HISS": 4.3, "HSE06, relaxed": 3.8}, "range_in_decades": 1.4, "H's_rate_over_D's": 1.4}, "400 °C": {"prefactor_THz": 0.92, "log10_of_the_rate_per_second": {"r²SCAN": 4.9, "HSE06": 5.7, "DD-PBE0": 5.6, "HISS": 6.0, "HSE06, relaxed": 5.6}, "range_in_decades": 1.1, "H's_rate_over_D's": 1.3}}, "notes": ["In HISS there is little or no barrier back, so the end wouldn't last."]}]}, {"charge": "−1", "start": {"hydrogen_is": "H on metal", "hydrogen": [{"nearest_O_Å": 2.603, "its_metals": "In at 1.84 Å (5 O), In at 1.88 Å (5 O)", "Bader_charge_e": -0.45}]}, "search": "22 relaxations at neighbouring places, 13 NEBs and 14 saddles", "ionising": "It can give electrons to the conduction band, as it becomes a hydroxyl. In r²SCAN the lowest such way found has its top 1.11 eV over the start. That is only an upper bound, and has no rate, since the band lies well over its true edge at this k-point.", "hops": [{"hop": "H moves among the metals", "saddles_on_the_way": 1, "H_moves_Å": [3.36], "film's_change": {"furthest_move": "O by 0.49 Å"}, "saddle": {"its_unstable_mode_moves_most": "H", "hydrogen": [{"nearest_O_Å": 2.243, "its_metals": "In at 1.73 Å (5 O)", "Bader_charge_e": -0.36}], "atoms_within_3.5_Å_of_the_moving_H_xyz": "H 0.00 0.00 0.00; In 1.08 0.85 1.05; O -1.41 0.02 -1.74; O 0.07 -2.32 0.09; O 0.55 2.34 -0.68; O 0.73 -0.87 2.35; In -0.88 -1.97 -1.71; In 0.15 1.26 -2.55; In -0.87 -2.07 1.96; In -2.98 0.53 -0.58; O 2.96 -0.58 0.76; In 2.17 -2.36 0.03; O 0.01 2.27 2.27; O -2.36 2.27 0.71; O 1.28 -0.45 -3.10", "imaginary_wavenumber_cm⁻¹": 319}, "end": {"hydrogen_is": "H on metal", "hydrogen": [{"nearest_O_Å": 2.467, "its_metals": "In at 1.83 Å (5 O), In at 2.27 Å (5 O)", "Bader_charge_e": -0.44}]}, "end_over_the_start_eV": {"r²SCAN": 0.66, "HSE06": 0.57, "DD-PBE0": 0.57, "HISS": 0.56, "HSE06, relaxed": 0.56}, "barrier_eV": {"r²SCAN": 0.99, "HSE06": 0.89, "DD-PBE0": 0.89, "HISS": 0.89, "HSE06, relaxed": 0.88}, "barrier's_range_across_methods": {"eV": 0.11, "percent_of_their_mean": 12}, "zero-point_change_eV": 0.0, "rates": {"100 °C": {"prefactor_THz": 2.3, "log10_of_the_rate_per_second": {"r²SCAN": -1.0, "HSE06": 0.4, "DD-PBE0": 0.4, "HISS": 0.4, "HSE06, relaxed": 0.5}, "range_in_decades": 1.5, "H's_rate_over_D's": 1.4}, "250 °C": {"prefactor_THz": 2.4, "log10_of_the_rate_per_second": {"r²SCAN": 2.9, "HSE06": 3.8, "DD-PBE0": 3.8, "HISS": 3.8, "HSE06, relaxed": 3.9}, "range_in_decades": 1.1, "H's_rate_over_D's": 1.3}, "400 °C": {"prefactor_THz": 2.5, "log10_of_the_rate_per_second": {"r²SCAN": 5.0, "HSE06": 5.8, "DD-PBE0": 5.7, "HISS": 5.7, "HSE06, relaxed": 5.8}, "range_in_decades": 0.8, "H's_rate_over_D's": 1.3}}}, {"hop": "from H on metal to a hydroxyl", "saddles_on_the_way": 1, "H_moves_Å": [2.64], "film's_change": {"furthest_move": "O by 1.02 Å", "move_over_0.5_Å": "1 O and 1 In", "bonds_broken": "2 In–O", "bonds_made": "1 In–O"}, "saddle": {"its_unstable_mode_moves_most": "H", "hydrogen": [{"nearest_O_Å": 1.432, "next_O_Å": 2.64, "between_those_O_Å": 2.76, "nearest_O's_metals": "In at 2.05 Å (6 O), In at 2.08 Å (6 O), In at 2.22 Å (5 O)", "its_metals": "In at 1.87 Å (4 O), In at 2.02 Å (5 O)", "Bader_charge_e": -0.03}], "atoms_within_3.5_Å_of_the_moving_H_xyz": "H 0.00 0.00 0.00; O -1.34 0.48 -0.13; In 1.57 -0.94 0.40; In 0.00 0.75 -1.88; O 0.45 2.56 -0.46; O 0.97 -0.47 2.43; O 0.41 -2.65 0.77; In -2.79 -0.90 0.33; In -1.96 2.46 -0.27; O 0.20 2.16 2.31; O -1.33 -0.56 -2.86; O -2.19 -0.65 2.41; O 0.46 -2.71 -2.09; O 1.53 0.31 -3.12", "imaginary_wavenumber_cm⁻¹": 1022}, "end": {"hydrogen_is": "a hydroxyl", "hydrogen": [{"nearest_O_Å": 0.976, "next_O_Å": 2.3, "between_those_O_Å": 2.72, "nearest_O's_metals": "In at 2.11 Å (6 O), In at 2.14 Å (6 O), In at 2.36 Å (5 O)", "Bader_charge_e": 0.62}], "trapped_electrons": {"of_the_highest_filled_level": "In with 3 O has 24% (and gains 0.71 e), In with 5 O has 14% (and gains 0.39 e)", "closest_of_those_metals": "In–In at 2.79 Å, against 4.12 in the perfect film"}}, "end_over_the_start_eV": {"r²SCAN": -0.44, "HSE06": -0.53, "DD-PBE0": -0.54, "HISS": -0.36, "HSE06, relaxed": -0.54}, "barrier_eV": {"r²SCAN": 1.11, "HSE06": 1.07, "DD-PBE0": 1.08, "HISS": 1.27, "HSE06, relaxed": 1.07}, "barrier's_range_across_methods": {"eV": 0.2, "percent_of_their_mean": 18}, "zero-point_change_eV": -0.06, "rates": {"100 °C": {"prefactor_THz": 130.0, "log10_of_the_rate_per_second": {"r²SCAN": -0.9, "HSE06": -0.4, "DD-PBE0": -0.5, "HISS": -3.1, "HSE06, relaxed": -0.3}, "range_in_decades": 2.7, "H's_rate_over_D's": 2.7}, "250 °C": {"prefactor_THz": 63.0, "log10_of_the_rate_per_second": {"r²SCAN": 3.1, "HSE06": 3.5, "DD-PBE0": 3.4, "HISS": 1.5, "HSE06, relaxed": 3.5}, "range_in_decades": 2.0, "H's_rate_over_D's": 1.9}, "400 °C": {"prefactor_THz": 47.0, "log10_of_the_rate_per_second": {"r²SCAN": 5.4, "HSE06": 5.6, "DD-PBE0": 5.6, "HISS": 4.2, "HSE06, relaxed": 5.7}, "range_in_decades": 1.5, "H's_rate_over_D's": 1.7}}}]}], "note_on_the_runs": "A run of rough relaxations has up to four, with the time of all and the steps of the longest.", "run_times": ["rough r²SCAN relaxations of a search, in our DFT code, 10 runs (156 atoms): 182 to 1,364 s each on 4 vCPUs (AMD EPYC, Intel Xeon).", "rough r²SCAN bands, with their saddles and descents, in our DFT code, 54 runs (156 atoms): 118 to 7,237 s each on 4 vCPUs (AMD EPYC, Intel Xeon).", "r²SCAN saddle search and single point, in our DFT code, 6 runs (156 atoms): 275 to 804 s each on 8 vCPUs (AMD EPYC, Intel Xeon).", "single points in HSE06, DD-PBE0, HISS, with the search for lower states, in our DFT code, 10 runs (156 atoms): 678 to 1,498 s each on 16 vCPUs (AMD EPYC, Intel Xeon).", "HSE06 saddle search and single point, in our DFT code, 4 runs (156 atoms): 835 to 1,019 s each on 16 vCPUs (AMD EPYC, Intel Xeon).", "r²SCAN relaxation and single point, in our DFT code, 5 runs (156 atoms): 240 to 509 s each on 8 vCPUs (AMD EPYC, Intel Xeon).", "HSE06 relaxation and single point, in our DFT code, 5 runs (156 atoms): 428 to 696 s each on 16 vCPUs (AMD EPYC, Intel Xeon).", "the whole cell's rough r²SCAN force constants, by finite differences, in our DFT code, 8 runs (156 atoms): 156 to 243 s each on one H100.", "single points in r²SCAN, HSE06, DD-PBE0, HISS, with the search for lower states, in our DFT code, 2 runs (156 atoms): 53 to 60 s each on one H100."]}